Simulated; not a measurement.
{"formula": "TeO2", "space_group": "P4_12_12", "property": "orbital make-up of the electronic states", "method": {"name": "r²SCAN, with Löwdin's projections of the states", "program": "our DFT code", "known_error": "In our tests on 61 crystals, our DFT code and VASP agreed within 0.05 eV on a centre and 1 point on a share nine times in ten, but another choice of orbitals often changes a share by 10 to 60% of itself, and typically moves a centre by 0.1 eV, or by 0.3 for an early metal's d and 0.7 for a metal's p."}, "notes": ["Our DFT code projects the states on free atoms' orbitals, made orthogonal by Löwdin's method, and our own script averages over energy, so counts and shares are approximate.", "A shell's centre is the mean energy of the middle 80% of its filled states, over all its element's atoms, and its marks are the means around their 10% and 90% points. Its count includes its share of the bonds, so a formally empty shell has one too.", "What a shell has below the lowest energy that is counted, as in the 2s bands of N, O and F, is left out, so its count can be short.", "Energies are from the valence-band top, and states are counted down to −12 eV, or −17 for Te 5s. A shell may have gaps between its marks, so its centre is a mean and needn't be a level. Weight in a distant band can pull a mark far out, and the centre too.", "The shares of the highest filled and the lowest empty state are means over any states that are degenerate with them. Those within 0.3 eV can differ, since a flatter band nearby can outweigh that state.", "The rest of the states lies in shells that aren't named, such as most elements' outer s, or in no orbital, as between the atoms.", "These states are calculated without spin–orbit coupling, which would split Te 5p.", "The remaining notes are on the crystal's structure and ground state.", "The gap in r²SCAN is typically 20 to 30% too narrow, by our tests."], "structure": {"cell": {"a": 4.845, "c": 7.704}, "sites": [["Te", "4a", 0.0299, 0.0299, 0], ["O", "8b", 0.1389, 0.262, 0.184]], "relaxed_in": "r²SCAN", "starting_structure": "a calculated one from the Materials Project"}, "values": {"filled_shells": {"Te 5s": {"electrons_per_atom": 1.4, "centre_eV": -8.04, "lower_mark_eV": -11.4, "upper_mark_eV": -0.7}, "Te 5p": {"electrons_per_atom": 1.8, "centre_eV": -4.43, "lower_mark_eV": -7.3, "upper_mark_eV": -1.0}, "O 2p": {"electrons_per_atom": 5.0, "centre_eV": -2.82, "lower_mark_eV": -7.0, "upper_mark_eV": -0.8}}, "shares_within_0.3_eV_of_the_valence_band_top_percent": {"O 2p": 68, "Te 5s": 15, "Te 5p": 14, "the rest": 3}, "shares_within_0.3_eV_of_the_conduction_band_bottom_percent": {"Te 5p": 71, "O 2p": 9, "Te 5s": 1, "the rest": 20}, "shares_of_the_highest_filled_state_percent": {"O 2p": 66, "Te 5s": 16, "Te 5p": 14, "the rest": 4}, "shares_of_the_lowest_empty_state_percent": {"Te 5p": 70, "O 2p": 8, "Te 5s": 1, "the rest": 21}}, "ground_state": {"method": "r²SCAN", "program": "our DFT code", "energy_above_hull_meV_per_atom": 0, "magnetic_order": "none"}, "notes_on_the_results": {"notes": ["The remaining notes are on the crystal's structure and ground state.", "The crystal's relaxation began in space group P2_12_12_1 with 12 atoms in the primitive cell, and ended within 0.03 Å of the higher symmetry of space group P4_12_12."]}, "run_times": {"this_property": ["Our DFT code, r²SCAN single point with density of states (12 atoms, 100 k-points, 1,152-point k-mesh for the density of states): 26 s on 16 vCPUs (AMD EPYC)."]}}